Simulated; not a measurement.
{"formula": "CaAg6Al6", "space_group": "Immm", "property": "optical response and colour of a metal", "method": {"name": "r²SCAN", "program": "dft", "known_error": "In our tests on 21 metals, its reflectance near 633 nm missed the measured one by 4 percentage points in the median, but by 19 to 28 in copper, TiN and AuAl₂, and in an earlier test by 38 in VN."}, "notes": ["The spectrum is that of independent particles, without local fields or spin–orbit coupling. The free electrons' damping isn't calculated, but taken as 0.1 eV. The transitions between bands are smeared by 0.1 eV, and their lifetimes, which would smooth peaks and dips, are left out.", "A reflectance is a flat surface's at normal incidence, and the colour is that of its mirror reflection in daylight. They and ε are means over polarisations. The film is free-standing and has that mean ε, and the sunlight is AM1.5G. The sphere is far smaller than the wavelength, and a value for a range is a mean over photon energy.", "r²SCAN puts the filled d bands of Ag too high, so any transitions from them begin too low, in a true metal by some tenths of an eV.", "The lowest plasmon is taken as the first energy at which ε₁ rises through zero with an ε₂ under 2, or under 5 if that zero is sharp. The strongest peak of energy loss can lie far higher. Over 8 eV ε₁ often grazes zero, so the plasmon can be many eV wide, and another zero could have counted. Its energy hasn't been tested against measurement."], "structure": {"cell": {"a": 5.373, "b": 9.054, "c": 9.379}, "sites": [["Ca", "2a", 0, 0, 0], ["Ag", "4g", 0, 0.3385, 0], ["Ag", "4i", 0, 0, 0.346], ["Ag", "4j", 0.5, 0, 0.194], ["Al", "4h", 0, 0.2676, 0.5], ["Al", "8k", 0.25, 0.25, 0.25]], "relaxed_in": "r²SCAN", "starting_structure": "a calculated one from the Alexandria database"}, "values": {"unscreened_plasma_energy_of_free_electrons_eV": 4.72, "polarisation_of_plasmon_and_onset": "none, as they are those of the mean ε", "lowest_plasmon_eV": 12.11, "interband_onset_eV": null, "reflectance_percent": {"450 nm": 67, "550 nm": 67, "633 nm": 68, "650 nm": 69}, "permittivity_at_633_nm": {"ε1": -14, "ε2": 22}, "interband_ε2": {"0.5 eV": 91, "0.75 eV": 73, "1 eV": 60, "1.25 eV": 41, "1.5 eV": 33, "2 eV": 21, "3 eV": 11, "5 eV": 4.1}, "plasmonic_quality_−ε1/ε2_at_633_nm": 0.63, "colour_CIELAB": {"L*": 86, "a*": 1, "b*": 1, "C*": 1}, "sunlight_absorbed_by_an_opaque_piece_percent": 29, "daylight_through_a_10_nm_film_percent": 20, "width_of_hyperbolic_range_eV": 0.0, "absorption_of_a_small_sphere_in_water_um2_per_um3": {"400 to 700 nm": 13, "700 to 1350 nm": 3.5}, "mean_interband_ε2_from_800_to_2500_nm": 58}, "ground_state": {"method": "r²SCAN", "program": "dft", "energy_above_hull_meV_per_atom": 12, "magnetic_order": "none"}, "notes_on_the_results": {"notes": ["With the transitions between bands, the lowest plasmon lies at 12.11 eV, where the mean ε₁ rises through zero and ε₂, with the free electrons' part, is 1.2.", "The mean ε₂ of the transitions between bands is already over 1 at 0.3 eV, the lowest energy that is looked at, so no onset is given. A clear window, in which it stays under 1 just above the plasmon, is looked for only where the plasmon lies under 5 eV.", "At 633 nm, by axis, ε is −20 + 24i along a, −3.0 + 20i along b and −19 + 23i along c. Depending on the polarisation, it reflects 74% along a, 57% along b and 74% along c, a contrast of 18 points by the unrounded values.", "The absorption of a small sphere of it in water has no strong, clear peak between 0.5 and 5 eV, but rises to 133 μm² per μm³ by 5 eV. The sphere's plasmon needs ε₁ near −3.5 and a small ε₂."]}, "run_times": {"this_property": ["r²SCAN single point with independent-particle optics (13 atoms, 256 k-points, 128-point k-mesh for the optics, 146 bands, k·p interpolation between the k-points): 1.7 min on 4 vCPUs (AMD EPYC)."]}}